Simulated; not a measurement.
{"formula": "Y4SiTe2S", "space_group": "P2/m", "property": "plasma frequency and Fermi velocity", "method": {"name": "r²SCAN+rVV10", "program": "The DFT code and BoltzTraP2 26.3.1", "known_error": "In our tests on 28 metals, its plasma frequencies missed the measured ones by 13% in the median and were mostly too high, most of all in the magnets Fe and FeSn, at 1.7 and 2.6 times the measured."}, "notes": ["BoltzTraP2 interpolated the bands from 5638 irreducible k-points. The sums over the Fermi surface are at 300 K, without spin–orbit coupling. The plasma frequency is Drude's, unscreened. All electrons are taken to have one mean free path λ, which isn't calculated. Correlations that make electrons heavier are left out."], "structure": {"cell": {"a": 7.143, "b": 4.143, "c": 7.417, "beta": 108.88}, "sites": [["Y", "2m", 0.2598, 0, 0.7876], ["Y", "2n", 0.236, 0.5, 0.2159], ["Si", "1a", 0, 0, 0], ["Te", "1f", 0, 0.5, 0.5], ["Te", "1g", 0.5, 0, 0.5], ["S", "1e", 0.5, 0.5, 0]], "relaxed_in": "r²SCAN+rVV10", "starting_structure": "a calculated one from the Alexandria database"}, "values": {"plasma_frequency_eV": 3.46, "rms_fermi_velocity_1e5_m_per_s": 5.68, "resistivity_times_mean_free_path_1e-16_ohm_m2": 24.5, "lowest_plasma_frequency_eV": 2.46, "highest_plasma_frequency_eV": 4.03, "resistivity_times_mean_free_path_along_best_axis_1e-16_ohm_m2": 18.9, "resistivity_times_mean_free_path_along_worst_axis_1e-16_ohm_m2": 46.5}, "ground_state": {"method": "r²SCAN+rVV10", "program": "dft", "energy_above_hull_meV_per_atom": 13, "magnetic_order": "none"}, "notes_on_the_results": {"notes": ["The plasma frequency is 4.03 eV at 4° from a, 3.70 along b and 2.46 at 4° from the normal to the ab plane, with a root mean square of 3.46. On their own k-mesh, these sums have 0.37 states per eV and atom at the Fermi level.", "The resistivity times λ is 18.9 × 10⁻¹⁶ Ω m² at 3° from a, 20.8 along b and 46.5 at 3° from the normal to the ab plane, with a harmonic mean of 24.5."]}, "run_times": {"this_property": ["r²SCAN+rVV10 single point with band energies, 10 runs (8 atoms, 240 k-points): from 9 s (bands at 288 k-points) to 47 s (bands at 2,819 k-points) on 16 vCPUs (AMD EPYC), summing to 3.6 min.", "BoltzTraP2, band interpolation and Boltzmann transport, 4 runs (8 atoms, 2 bands): from 2 s (110 irreducible k-points) to 18 s (2,006 irreducible k-points) on 4 vCPUs (AMD EPYC), summing to 27 s.", "BoltzTraP2, band interpolation and Boltzmann transport (8 atoms, 2 bands, 5,638 irreducible k-points): 60 s on 32 vCPUs (AMD EPYC).", "Together these used 91 vCPU-minutes."]}}